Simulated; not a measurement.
{"formula": "TlBC4N4", "space_group": "I4_1/a", "property": "refractive index and optical absorption", "method": {"name": "r²SCAN by independent particles, moved to HSE06's gap, without excitons, local fields, phonons or spin–orbit coupling", "program": "dft", "known_error": "In our tests on 54 crystals with direct gaps over 1.2 eV, it missed the refractive index measured below the gap by 3% on average, while Abbe numbers were about a quarter too high, and absorption near the edge was often only half the measured."}, "notes": ["The onsets share the error of HSE06's gap. In our tests on 56 compounds of Tl, Pb or Bi, HSE06 without spin–orbit coupling missed the measured gap by 0.5 eV on average, and was usually too wide.", "The remaining notes are on the crystal's structure and ground state.", "The gap in r²SCAN is typically 20 to 30% too narrow, by our tests.", "With spin–orbit coupling a gap in r²SCAN is usually too narrow, so it needn't be nearer the real one than the gap without."], "caution": "Some of these results are doubtful; see the notes after them.", "values": {"refractive_index_at_long_wavelengths": 1.71, "electronic_permittivity": 2.91, "refractive_index_at_589_nm": 1.74, "refractive_index_at_589_nm_by_polarisation": {"across c": 1.74, "along c": 1.72}, "birefringence_at_long_wavelengths": 0.02, "birefringence_at_589_nm": 0.021, "abbe_number": 34, "onset_of_direct_absorption_at_1_per_μm_eV": 6.26, "onset_above_band_gap_eV": 0.06, "onset_of_direct_absorption_at_10_per_μm_eV": 6.33, "direct_absorption_at_589_nm_per_μm": 0, "efficiency_of_an_ideal_solar_cell_0.5_μm_thick_by_direct_absorption_percent": 0.0}, "structure": {"origin_choice": 2, "cell": {"a": 7.032, "c": 14.376}, "sites": [["Tl", "4a", 0, 0.25, 0.125], ["B", "4b", 0, 0.25, 0.625], ["C", "16f", 0.1102, 0.3997, 0.6874], ["N", "16f", 0.1929, 0.0102, 0.2692]], "relaxed_in": "r²SCAN", "starting_structure": "a measured one from the Crystallography Open Database"}, "ground_state": {"method": "r²SCAN", "program": "dft", "energy_above_hull_meV_per_atom": 487, "magnetic_order": "none"}, "notes_on_the_results": {"notes": ["Every transition is moved up by 0.80 eV, which makes the least direct gap 6.26 eV, as in HSE06. The band gap in HSE06 is 6.20 eV, and without phonons nothing is absorbed between the two.", "The transition across r²SCAN's least direct gap, at Γ, is allowed: its Kane energy 2|p|²/m is 2.28 eV, as a mean over polarisations (0.00 across c and 6.8 along c).", "The polarisations' onsets lie close together: their spread, from where one reaches 1 per μm to where all do, is 0.06 eV.", "Up to 13 eV, the mean ε₂, smoothed by 0.1 eV, has peaks of 5.2 at 6.5 eV, 7.3 at 8.4 eV and 2.6 at 12.5 eV.", "Spin–orbit coupling, which is left out, narrows the least direct gap by 0.26 eV, and may move the onsets by as much."]}, "run_times": {"this_property": ["HSE06 single point with band energies (20 atoms, 16 k-points, bands at 3 k-points): 16 s on 16 vCPUs (Intel Xeon).", "r²SCAN single point with independent-particle optics (20 atoms, 4×4×4 k-mesh, 123 bands, k·p interpolation between the k-points): 83 s on 4 vCPUs (Intel Xeon).", "r²SCAN single point with independent-particle optics (20 atoms, 4×4×4 k-mesh, 1 k-point for the optics, 43 empty bands): 26 s on 4 vCPUs (Intel Xeon).", "Together these used 12 vCPU-minutes."]}}